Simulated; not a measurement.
{"formula": "SrCaCoF7", "space_group": "Pnma", "property": "orbital make-up of the electronic states", "method": {"name": "r²SCAN+U (U = 2.3 eV on Co), with Löwdin's projections of the states", "program": "our DFT code", "known_error": "In our tests on eleven compounds of Cr to Ni, VASP's U, which acts on other orbitals than our DFT code's, gave the d states 1 to 9 points more of the valence edge, in one made the lowest empty state another band's, and moved the d states' centre up by up to 0.4 eV and the anion's p down by up to 0.6 in the five where those were compared, while another choice of orbitals often changes a share by 10 to 60% of itself."}, "notes": ["Our DFT code projects the states on free atoms' orbitals, made orthogonal by Löwdin's method, and our own script averages over energy, so counts and shares are approximate.", "A shell's centre is the mean energy of the middle 80% of its filled states, over all its element's atoms, and its marks are the means around their 10% and 90% points. Its count includes its share of the bonds, so a formally empty shell has one too.", "What a shell has below the lowest energy that is counted, as in the 2s bands of N, O and F, is left out, so its count can be short.", "Energies are from the valence-band top, and states are counted down to −12 eV. A shell may have gaps between its marks, so its centre is a mean and needn't be a level. Weight in a distant band can pull a mark far out, and the centre too.", "The U lowers the filled states of the shell that it acts on and raises the empty ones, so these figures depend on its size.", "The shares of the highest filled and the lowest empty state are means over any states that are degenerate with them. Those within 0.3 eV can differ, since a flatter band nearby can outweigh that state.", "The rest of the states lies in shells that aren't named, such as most elements' outer s, or in no orbital, as between the atoms. Most metals' empty p shells aren't projected on, so their neighbours' counts and shares take in part of that weight.", "The empty d shells of Sr and Ca are projected on for the shares, and not for the counts.", "The d shells of Sr and Ca are wide enough to take in part of the neighbours' states, so their weight in the filled states can be too high.", "The remaining notes are on the crystal's structure and ground state.", "In our tests on five chlorides and bromides, the gap in r²SCAN with a U was up to 1.5 eV too narrow. We have tested no fluoride, whose gap may be several eV too narrow.", "r²SCAN+U can choose the wrong magnetic order, or give one to a crystal that really has none."], "caution": "The crystal's structure or ground state is in some doubt; see the notes after the results.", "values": {"filled_shells": {"Co 3d": {"electrons_per_atom": 6.6, "centre_eV": -4.15, "lower_mark_eV": -6.2, "upper_mark_eV": -0.2}, "F 2p": {"electrons_per_atom": 5.7, "centre_eV": -1.75, "lower_mark_eV": -3.5, "upper_mark_eV": -0.6}}, "shares_within_0.3_eV_of_the_valence_band_top_percent": {"F 2p": 64, "Co 3d": 33, "Ca 3d": 1, "the rest": 2}, "shares_within_0.3_eV_of_the_conduction_band_bottom_percent": {"Co 3d": 89, "F 2p": 10}, "shares_of_the_highest_filled_state_percent": {"Co 3d": 50, "F 2p": 48, "Sr 4d": 1, "the rest": 1}, "shares_of_the_lowest_empty_state_percent": {"Co 3d": 89, "F 2p": 10, "the rest": 1}}, "structure": {"cell": {"a": 7.923, "b": 7.282, "c": 9.875}, "sites": [["Sr", "4c", 0.1931, 0.25, 0.1099], ["Ca", "4c", 0.3789, 0.25, 0.7552], ["Co", "4c", 0.1795, 0.25, 0.4448], ["F", "4c", 0.1242, 0.25, 0.8625], ["F", "4c", 0.384, 0.25, 0.3566], ["F", "4c", 0.4638, 0.25, 0.9796], ["F", "8d", 0.1082, 0.0627, 0.3147], ["F", "8d", 0.2401, 0.5758, 0.0791]], "relaxed_in": "r²SCAN+U (U = 2.3 eV on Co)", "starting_structure": "a guess, made by putting other elements into another crystal's structure, and relaxing or resizing it with learned potentials"}, "ground_state": {"method": "r²SCAN+U", "program": "our DFT code", "energy_above_hull_meV_per_atom": 5, "magnetic_order": "antiferromagnetic"}, "notes_on_the_results": {"notes": ["The remaining notes are on the crystal's structure and ground state.", "The electrons with a U may settle in several states, and this is the lowest that a search found in this cell."]}, "run_times": {"this_property": ["Our DFT code, r²SCAN+U single point with density of states, 2 runs (40 atoms, 48 k-points, 336-point k-mesh for the density of states, spin-polarised): 14 to 18 min each on 16 vCPUs (AMD EPYC).", "Of these, the runs added for the analysis of the shells (methods run: r²SCAN+U) used 3.6 vCPU-hours.", "Of these, the runs added for the analysis of the band edges (methods run: r²SCAN+U) used 4.9 vCPU-hours.", "A calculation may also rest on runs that weren't added for it."]}}